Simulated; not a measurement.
{"formula": "Sr3In4Al2", "space_group": "Cm", "property": "electric field gradients and quadrupole couplings", "method": {"name": "r²SCAN", "program": "dft", "known_error": "In our tests on 74 crystals, 83 quadrupole couplings of various elements lay typically 10% from the measured ones, and within 25% four times in five, though small ones can be far off."}, "notes": ["The gradients are for atoms at rest. Vzz is the tensor's principal value of largest size. A coupling is the size of eQVzz/h, for the isotope's tabulated quadrupole moment Q (Stone, IAEA, INDC(NDS)-0833, 2021). A site's number counts its element's sites in the structure's order.", "Spin–orbit coupling is left out, which can move the gradients at and beside In. In our tests it moved some heavy elements' by next to nothing, and Bi's in Bi₂Se₃ by over half."], "caution": "Some of these results are doubtful; see the notes after them.", "values": {"sites": {"Sr1": {"Vzz_1e21_V_per_m2": 1.69, "asymmetry": 0.22, "isotope": "87Sr", "quadrupole_coupling_size_MHz": 12.4, "highest_NQR_line_MHz": 2.07}, "Sr2": {"Vzz_1e21_V_per_m2": 2.17, "asymmetry": 0.14, "isotope": "87Sr", "quadrupole_coupling_size_MHz": 16.0, "highest_NQR_line_MHz": 2.66}, "Sr3": {"Vzz_1e21_V_per_m2": 1.44, "asymmetry": 0.1, "isotope": "87Sr", "quadrupole_coupling_size_MHz": 10.6, "highest_NQR_line_MHz": 1.77}, "Sr4": {"Vzz_1e21_V_per_m2": 2.04, "asymmetry": 0.0, "isotope": "87Sr", "quadrupole_coupling_size_MHz": 15.0, "highest_NQR_line_MHz": 2.5}, "Sr5": {"Vzz_1e21_V_per_m2": 1.82, "asymmetry": 0.07, "isotope": "87Sr", "quadrupole_coupling_size_MHz": 13.4, "highest_NQR_line_MHz": 2.23}, "Sr6": {"Vzz_1e21_V_per_m2": 2.2, "asymmetry": 0.08, "isotope": "87Sr", "quadrupole_coupling_size_MHz": 16.2, "highest_NQR_line_MHz": 2.7}, "In1": {"Vzz_1e21_V_per_m2": -2.51, "asymmetry": 0.15, "isotope": "115In", "quadrupole_coupling_size_MHz": 46.9, "highest_NQR_line_MHz": 7.8}, "In2": {"Vzz_1e21_V_per_m2": 4.64, "asymmetry": 0.01, "isotope": "115In", "quadrupole_coupling_size_MHz": 86.5, "highest_NQR_line_MHz": 14.4}, "In3": {"Vzz_1e21_V_per_m2": -3.99, "asymmetry": 0.81, "isotope": "115In", "quadrupole_coupling_size_MHz": 74.5, "highest_NQR_line_MHz": 11.7}, "In4": {"Vzz_1e21_V_per_m2": 2.8, "asymmetry": 0.55, "isotope": "115In", "quadrupole_coupling_size_MHz": 52.3, "highest_NQR_line_MHz": 8.5}, "In5": {"Vzz_1e21_V_per_m2": 4.49, "asymmetry": 0.05, "isotope": "115In", "quadrupole_coupling_size_MHz": 83.8, "highest_NQR_line_MHz": 14.0}, "In6": {"Vzz_1e21_V_per_m2": -3.92, "asymmetry": 0.92, "isotope": "115In", "quadrupole_coupling_size_MHz": 73.1, "highest_NQR_line_MHz": 11.3}, "In7": {"Vzz_1e21_V_per_m2": -2.54, "asymmetry": 0.21, "isotope": "115In", "quadrupole_coupling_size_MHz": 47.3, "highest_NQR_line_MHz": 7.86}, "In8": {"Vzz_1e21_V_per_m2": 2.97, "asymmetry": 0.53, "isotope": "115In", "quadrupole_coupling_size_MHz": 55.4, "highest_NQR_line_MHz": 9.01}, "Al1": {"Vzz_1e21_V_per_m2": -0.54, "asymmetry": 0.24, "Vzz_axis": "at 29° to its shortest bond (to In)", "isotope": "27Al", "quadrupole_coupling_size_MHz": 1.91, "highest_NQR_line_MHz": 0.567}, "Al2": {"Vzz_1e21_V_per_m2": -0.8, "asymmetry": 0.21, "Vzz_axis": "at 18° to its shortest bond (to Al)", "isotope": "27Al", "quadrupole_coupling_size_MHz": 2.83, "highest_NQR_line_MHz": 0.843}, "Al3": {"Vzz_1e21_V_per_m2": -0.76, "asymmetry": 0.27, "Vzz_axis": "at 17° to its shortest bond (to Al)", "isotope": "27Al", "quadrupole_coupling_size_MHz": 2.7, "highest_NQR_line_MHz": 0.798}, "Al4": {"Vzz_1e21_V_per_m2": -0.55, "asymmetry": 0.25, "Vzz_axis": "at 33° to its shortest bond (to In)", "isotope": "27Al", "quadrupole_coupling_size_MHz": 1.96, "highest_NQR_line_MHz": 0.581}}}, "structure": {"cell": {"a": 11.598, "b": 4.999, "c": 18.296, "beta": 106.72}, "sites": [["Sr", "2a", 0, 0, 0], ["Sr", "2a", 0.1061, 0, 0.8014], ["Sr", "2a", 0.3307, 0, 0.6643], ["Sr", "2a", 0.4372, 0, 0.4665], ["Sr", "2a", 0.6635, 0, 0.3298], ["Sr", "2a", 0.7722, 0, 0.1346], ["In", "2a", 0.1345, 0, 0.4749], ["In", "2a", 0.2957, 0, 0.9911], ["In", "2a", 0.4346, 0, 0.8674], ["In", "2a", 0.4753, 0, 0.1461], ["In", "2a", 0.626, 0, 0.6557], ["In", "2a", 0.7654, 0, 0.5326], ["In", "2a", 0.804, 0, 0.8103], ["In", "2a", 0.9599, 0, 0.3185], ["Al", "2a", 0.0156, 0, 0.5977], ["Al", "2a", 0.0961, 0, 0.2013], ["Al", "2a", 0.3396, 0, 0.2637], ["Al", "2a", 0.6848, 0, 0.9327]], "relaxed_in": "r²SCAN", "starting_structure": "a calculated one from the Materials Project"}, "ground_state": {"method": "r²SCAN", "program": "dft", "energy_above_hull_meV_per_atom": 20, "magnetic_order": "none"}, "notes_on_the_results": {"notes": ["At Al1, a coarser mesh of k-points changes the gradient by 6%.", "At Al4, a coarser mesh of k-points changes the gradient by 6%.", "By Löwdin's projections, Al2's p orbital along the axis of Vzz holds 0.76 electrons, and the two across it 0.73 each on average; Al3's p orbital along the axis of Vzz holds 0.76 electrons, and the two across it 0.73 each on average; Al4's p orbital along the axis of Vzz holds 0.76 electrons, and the two across it 0.71 each on average. These counts move charge from anions to cations, so they compare only between sites with like neighbours, and to about 0.03 electron. In our tests an imbalance of under 0.2 electron followed the gradient poorly.", "At Sr1, Sr2, Sr3, Sr4, Sr5, Sr6, In1, In2, In3, In4, In5, In6, In7 and In8, a coarser mesh of k-points may change the gradient by up to a quarter, or by 0.04 × 10²¹ V/m² where it is small.", "Where the asymmetry is near 1, Vzz's sign and axis say little."]}, "run_times": {"this_property": ["r²SCAN single point with electric field gradients, 2 runs (18 atoms): 23 s (200 k-points) and 38 s (405 k-points) on 16 vCPUs (AMD EPYC).", "r²SCAN single point (18 atoms, 200 k-points): 38 s on 16 vCPUs (AMD EPYC).", "Together these used 26 vCPU-minutes."]}}